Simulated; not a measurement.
{"formula": "Cd3ZnS4", "space_group": "P-43m", "property": "Seebeck coefficient against doping and temperature", "of": {"carriers": "holes"}, "method": {"name": "Boltzmann equation at a constant relaxation time, on r²SCAN's bands with spin–orbit coupling", "program": "The DFT code and BoltzTraP2 26.3.1"}, "notes": ["BoltzTraP2 interpolated the bands from 107 k-points that symmetry leaves distinct, and misses further points near the edges by about 1 meV.", "Each mass is that of one parabolic band with as many holes and the same conductivity or Seebeck coefficient.", "While one sign of carrier conducts, the coefficient depends on how the relaxation time changes with energy, and not on its length. The second set of values has scattering in proportion to the density of states, which in doped crystals missed measurements by more, nearly always falling short, and sometimes had the wrong sign.", "Doping only moves the Fermi level in the static crystal's bands, which is crude at 10²¹ per cm³. Phonon drag and polarons are left out, and whether the crystal can be so doped or so heated isn't calculated.", "The remaining notes are on the crystal's structure and ground state.", "The gap in r²SCAN is typically 20 to 30% too narrow, by our tests."], "caution": "Some of these results are doubtful; see the notes after them.", "structure": {"cell": {"a": 5.753}, "sites": [["Cd", "3c", 0, 0.5, 0.5], ["Zn", "1a", 0, 0, 0], ["S", "4e", 0.2365, 0.2365, 0.2365]], "relaxed_in": "r²SCAN", "starting_structure": "a calculated one from the Materials Project"}, "values": {"net_doping_per_cm3": [1e+18, 1e+19, 1e+20, 1e+21], "seebeck_coefficient_microvolt_per_K": {"300 K": [610, 413, 226, 76], "600 K": [707, 509, 313, 135], "900 K": [759, 561, 364, 176]}, "seebeck_coefficient_with_scattering_by_density_of_states_microvolt_per_K": {"300 K": [532, 338, 166, 52], "600 K": [647, 449, 258, 96], "900 K": [702, 505, 309, 130]}, "conductivity_over_relaxation_time_1e18_per_ohm_m_s": {"300 K": [0.026, 0.27, 2.7, 28], "600 K": [0.027, 0.27, 2.7, 28], "900 K": [0.027, 0.27, 2.7, 27]}, "fermi_level_below_the_valence_band_top_eV": {"300 K": [-0.11, -0.05, 0.02, 0.15], "600 K": [-0.28, -0.16, -0.04, 0.13], "900 K": [-0.48, -0.3, -0.12, 0.11]}, "conductivity_mass_in_electron_masses": {"300 K": [1.1, 1.1, 1.1, 1.0], "600 K": [1.0, 1.0, 1.0, 1.0], "900 K": [1.0, 1.0, 1.0, 1.0]}, "seebeck_mass_in_electron_masses": {"300 K": [2.5, 2.5, 2.6, 2.6], "600 K": [2.6, 2.6, 2.6, 2.6], "900 K": [2.6, 2.6, 2.6, 2.6]}, "highest_power_factor_over_relaxation_time_1e10_W_per_m_K2_s": {"300 K": 18, "600 K": 50, "900 K": 84}, "doping_at_that_power_factor_per_cm3": {"300 K": 4e+20, "600 K": 1e+21, "900 K": 1e+21}, "seebeck_coefficient_at_that_power_factor_microvolt_per_K": {"300 K": 121, "600 K": 135, "900 K": 176}, "gap_of_these_bands_eV": 1.72}, "ground_state": {"method": "r²SCAN", "program": "dft", "energy_above_hull_meV_per_atom": 13, "magnetic_order": "none"}, "notes_on_the_results": {"notes": ["The bands have a gap of 1.72 eV, against a gap of 1.74 eV without spin–orbit coupling.", "Within 0.3 eV of their top, the valence bands have maxima at Γ (one valley, shared by 2 bands) and at Γ (one valley, 0.05 eV lower).", "The highest power factor is sought among the dopings of 10¹⁷ to 10²¹ per cm³ that give the coefficient the carriers' own sign, and leave the Fermi level within 0.5 eV of the gap. At 600 and 900 K it is still rising at one of those limits."], "on_the_method": {"known_error": "In our only tests with gaps over 1 eV in r²SCAN, on three oxides and TiCoSb, whose gaps reach 2.2 eV, it fell short of all 14 measured coefficients, typically by a third."}}, "run_times": {"this_property": ["r²SCAN+SOC single point with band energies, 2 runs (8 atoms, 54 k-points): 14 s (bands at 2 k-points) and 26 s (bands at 19 k-points) on 4 vCPUs (AMD EPYC).", "r²SCAN+SOC single point with band energies, 2 runs (8 atoms, 54 k-points): 18 s (bands at 46 k-points) and 19 s (bands at 60 k-points) on 16 vCPUs (AMD EPYC).", "BoltzTraP2, band interpolation and Boltzmann transport (8 atoms, 18 bands, 107 irreducible k-points): 8 s on 4 vCPUs (Intel Xeon).", "BoltzTraP2, band interpolation and search for valleys (8 atoms, 18 bands, 107 irreducible k-points): 8 s on 4 vCPUs (Intel Xeon).", "Together these used 14 vCPU-minutes."]}}